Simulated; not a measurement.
{"formula": "BaSrGe2", "space_group": "Pmc2_1", "property": "relaxed structure and formation energy", "method": {"name": "r²SCAN", "program": "dft", "known_error": "On alloys and other crystals with few anions or none in our tests, it missed measured formation enthalpies by 0.05 eV per atom and volumes by 1.5% on average. Its competing phases and elements may have used any of our builds. Put on one zero, their energies agreed within 0.13 meV per atom in nine of ten, but about one magnetic run in fifty ended in another state."}, "notes": ["A learned potential took the relaxation's first steps, and DFT finished it. No distortion of lower symmetry was looked for, except any that an order of spins or orbitals brings, so the crystal may be unstable against one.", "The hull is built from a list of measured and predicted phases of these elements, in the same method. Most of those were relaxed by a learned potential and then loosely by DFT, which in a few left the potential's cell as it was.", "The states at the Fermi level are averaged over about 0.1 eV.", "A label such as Ge1 counts that element's sites, in the structure's order.", "The formation energy is relative to bcc Ba, fcc Sr (ferromagnetic in r²SCAN, unlike the real metal; the moments lower that metal by about 8 meV per Sr atom) and diamond Ge.", "Our list of phases has no other structure of this formula, so none was compared."], "values": {"formation_energy_eV_per_atom": -0.69, "energy_above_hull_meV_per_atom": 30, "cohesive_energy_eV_per_atom": 3.59, "band_gap_eV": 0.0, "states_at_fermi_level_per_eV_per_atom": 0.24, "unenhanced_sommerfeld_coefficient_mJ_per_K2_per_mol_of_atoms": 0.57, "density_g_per_cm3": 5.0, "volume_Å3_per_atom": 30.77, "magnetic_order": "none", "dimensions_of_bonding": 3, "is_polar": true, "nearest_neighbours_Å": {"Ge–Ge": 2.63, "Sr–Ge": 3.35, "Ba–Ge": 3.37}, "neighbours": {"Ba": "7 Ge at 3.37 to 3.55 Å, 6 Sr (2 at 3.99, 2 at 4.01 and 2 at 4.22 Å) and 2 Ba at 4.23 Å", "Sr": "7 Ge at 3.35 to 3.52 Å, 6 Ba (2 at 3.99, 2 at 4.01 and 2 at 4.22 Å) and 2 Sr at 4.23 Å", "Ge1": "2 Ge at 2.63 Å (107° apart), 4 Sr (2 at 3.35 and 2 at 3.36 Å) and 3 Ba (1 at 3.37, 1 at 3.53 and 1 at 3.55 Å)", "Ge2": "2 Ge at 2.63 Å (107° apart), 4 Ba (2 at 3.38 and 2 at 3.40 Å) and 3 Sr (1 at 3.44, 1 at 3.45 and 1 at 3.52 Å)"}, "lowest_mixture_of_other_formulas": [{"formula": "BaGe", "space_group": "Cmcm", "share_of_atoms": 0.5, "formation_energy_eV_per_atom": -0.719, "structure_is_from": "the Materials Project"}, {"formula": "SrGe", "space_group": "Cmcm", "share_of_atoms": 0.5, "formation_energy_eV_per_atom": -0.721, "structure_is_from": "the Materials Project"}], "energy_above_that_mixture_meV_per_atom": 30}, "structure": {"cell": {"a": 4.23, "b": 6.328, "c": 9.195}, "sites": [["Ba", "2a", 0, 0.1391, 0], ["Sr", "2b", 0.5, 0.3626, 0.3666], ["Ge", "2a", 0, 0.3745, 0.65], ["Ge", "2b", 0.5, 0.1441, 0.7098]], "relaxed_in": "r²SCAN", "before_relaxation": {"source": "a calculated one from the Alexandria database", "space_group": "Pmc2_1", "cell": {"a": 4.276, "b": 6.373, "c": 9.219}, "sites": [["Ba", "2a", 0, 0.1398, 0], ["Sr", "2b", 0.5, 0.3616, 0.3655], ["Ge", "2a", 0, 0.374, 0.6489], ["Ge", "2b", 0.5, 0.1437, 0.7107]]}}, "notes_on_the_results": {"notes": ["The relaxed crystal is itself among the listed phases, one from Alexandria.", "No moments survive from a start with parallel spins.", "Its electrons could fill whole bands, but these overlap the next by at least 0.71 eV."]}, "run_times": {"relaxation_and_ground_state": ["The learned potential PET-MAD, first guess at the structure, which DFT may not use (8 atoms): 15 s on 4 vCPUs (AMD EPYC).", "r²SCAN single point, 4 runs (8 atoms): from 13 s (140 k-points, light settings) to 26 s (36 k-points, spin-polarised) on 4 vCPUs (AMD EPYC), summing to 76 s.", "r²SCAN relaxation (8 atoms, 144 k-points, 6 steps): 14 s on 16 vCPUs (AMD EPYC).", "r²SCAN single point with band energies, 2 runs (8 atoms, 200 k-points): 17 s (bands at 180 k-points) and 32 s (bands at 519 k-points) on 16 vCPUs (AMD EPYC).", "r²SCAN single point with band energies (8 atoms, 200 k-points, bands at 20 k-points): 21 s on 4 vCPUs (AMD EPYC).", "Together these used 24 vCPU-minutes."]}}